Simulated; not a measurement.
{"formula": "Y5MgCo2", "space_group": "Immm", "property": "altermagnetism and spin splitting", "method": {"name": "r²SCAN", "program": "dft", "known_error": "Its classing of a given order agreed with a second analysis for all 137 antiferromagnets in our tests, so it is as sure as the calculated order and structure."}, "notes": ["The remaining notes are on the crystal's structure and ground state.", "r²SCAN puts the magnetic metals Cr, Fe and Co too low in energy beside many of their compounds, so one that has been made can seem unstable, most of all where that element is among its competing phases."], "caution": "The crystal's structure or ground state is in some doubt; see the notes after the results.", "values": {"is_altermagnet": false, "largest_spin_moment_within_a_sphere_μB": 0.66}, "structure": {"cell": {"a": 3.924, "b": 7.192, "c": 14.911}, "sites": [["Y", "2a", 0, 0, 0], ["Y", "8l", 0, 0.2498, 0.3449], ["Mg", "2d", 0.5, 0, 0.5], ["Co", "4i", 0, 0, 0.1886]], "relaxed_in": "r²SCAN", "starting_structure": "a calculated one from the Alexandria database"}, "ground_state": {"method": "r²SCAN", "program": "dft", "energy_above_hull_meV_per_atom": 147, "magnetic_order": "antiferromagnetic", "kind_of_order_is_decided_in_this_method": false}, "notes_on_the_results": {"notes": ["In the calculated order, spins are opposed in all of the Co–Co pairs at 3.92 Å and in half at 4.49 Å. The real crystal's pattern can be another.", "It isn't an altermagnet, since a translation takes one spin's atoms to the other's, which makes the two spins' bands the same at every k-point. None of the orders that were searched is one.", "The remaining notes are on the crystal's structure and ground state.", "The magnetic order is undecided, since the lowest states are too close to rank with confidence. DFT often gives a metal weak moments that the real one lacks, so this one's may not be real."]}}